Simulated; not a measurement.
{"formula": "RbNaZn2P2", "space_group": "P-3m1", "property": "point defect", "of": {"defect": "P vacancy"}, "method": {"name": "r²SCAN supercell at one k-point, searched from several starting structures in PBEsol, corrected for its size, and set against HSE06's band edges", "program": "VASP 6.6.1, with our DFT code for the band edges and the permittivity, and pydefect 0.10.1 for the correction", "known_error": "Seven anion vacancies' levels were 0.6 eV from measured ones on average; formation energies were 0.5 eV off for Schottky and Frenkel pairs, nearly all in halides, and a like calculation of neutral oxygen vacancies was 0.8 eV off."}, "notes": ["Charges from +3 to −3 were calculated, in a supercell of 54 atoms whose images lie 11.9 Å apart. There, at one mean-value k-point, away from Γ, VASP relaxed 20 defect structures with PBEsol, and then, with r²SCAN, the best at each charge that the defect held. A relaxation stops, often at its first step in the second functional, once it is predicted to gain under 4 meV more in the first or 8 meV in the second, and that gain is counted. One that runs out of steps may have up to 50 meV left. The size correction (after Kumagai and Oba) uses a static permittivity of 8.8 to 13.1 by axis.", "The remaining notes are on the crystal's structure and ground state.", "The gap in r²SCAN is typically 20 to 30% too narrow, by our tests."], "caution": "Some of these results are doubtful; see the notes after them.", "structure": {"cell": {"a": 4.046, "c": 9.678}, "sites": [["Rb", "1a", 0, 0, 0], ["Na", "1b", 0, 0, 0.5], ["Zn", "2d", "1/3", "2/3", 0.2854], ["P", "2d", "1/3", "2/3", 0.7206]], "relaxed_in": "r²SCAN", "starting_structure": "a calculated one from the Open Quantum Materials Database"}, "values": {"host_band_gap_eV": 1.61, "stable_charges": [2, 1, -1, -2], "further_charges_may_be_stable": true, "transition_levels": [{"charges": "+2/+1", "above_valence_band_eV": 0.3, "below_conduction_band_eV": 1.32}, {"charges": "+1/-1", "above_valence_band_eV": 1.16, "below_conduction_band_eV": 0.45}, {"charges": "-1/-2", "above_valence_band_eV": 1.21, "below_conduction_band_eV": 0.41}], "formation_energy_with_fermi_level_at_valence_band_top_eV": {"+3": 1.31, "+2": 1.3, "+1": 1.59, "0": 2.8, "-1": 3.92, "-2": 5.13, "-3": 7.45}, "formation_energy_with_fermi_level_in_mid_gap_eV": 2.4, "growth_for_these_energies": {"favours_the_defect": "most", "chemical_potentials_from_elements_at_0_K_eV": {"P": -1.38}, "in_equilibrium_with": ["solid RbZnP (structure by analogy)", "solid NaZn₁₃ from the Materials Project", "solid Na₁₁Zn₂P₅ (structure by analogy)"]}, "opposite_growth": {"chemical_potentials_from_elements_at_0_K_eV": {"P": -0.32}, "in_equilibrium_with": ["solid NaZnP (structure by analogy)", "solid Rb₃P₇ (structure by analogy)", "solid ZnP₂ from the Materials Project"], "adds_to_formation_energy_eV": 1.06}, "unpaired_electrons": {"+2": 1, "+1": 0, "-1": 2, "-2": 1}, "capture_of_a_carrier": {"charge_before": -1, "captures": "hole", "zero_phonon_line_eV": 1.12, "relaxation_energy_eV": 0.29, "mean_phonon_energy_meV": null, "huang_rhys_factor": null, "classical_barrier_to_nonradiative_capture_eV": null, "emission_peak_if_radiative_eV": 0.83, "emission_width_at_300_K_eV": 0.29}}, "ground_state": {"method": "r²SCAN", "program": "our DFT code", "energy_above_hull_meV_per_atom": 0, "magnetic_order": "none"}, "notes_on_the_results": {"notes": ["Aligned by the mean electrostatic potential, HSE06's valence-band top lies 0.30 eV below r²SCAN's, and its conduction-band bottom level with r²SCAN's, whose gap is 1.31 eV with the supercell's settings. Unless it is said below, a deep level stays put while those edges move, so its depth changes by that edge's shift.", "The level (+1/−1) takes more than one electron at once, but there the charge 0 lies 0.04 eV higher, so near that a negative U isn't shown.", "At a charge of +2, with one unpaired electron and 39% of the atoms' spin on two Zn and one P, its 3 nearest Zn (at first 2.34 Å away) move about 0.4 Å outwards. At a charge of +1, its 3 nearest Zn (at first 2.34 Å away) move by up to 0.3 Å outwards. At a charge of −1, with two unpaired electrons and 47% of the atoms' spin on three Zn, one Zn atom nearby moves 2.4 Å, into the empty site, and then has 2 Zn at 2.43 Å and 3 Na at 3.11 to 3.19 Å. At a charge of −2, with one unpaired electron and 62% of the atoms' spin on one Zn and three Rb, one Zn atom nearby moves 2.5 Å, into the empty site, and then has 2 Zn at 2.35 Å and 3 Na at 3.05 to 3.13 Å.", "At a charge of −1 the defect can capture a hole from the valence-band top, which frees 1.12 eV. The atoms then rearrange, by 20.0 amu^½ Å in mass-weighted distance, and give 0.29 eV to phonons, so the emission peaks at 0.83 eV. Of that relaxation, 0.10 eV is the correction for the cell's size, mostly for the ions' polarisation beyond it. The motion and its forces are only those within the cell. An atom moves by 1.5 Å or more, so that distance is too long if a like site lies nearer. By the forces that set off that motion, the phonons' mean energy is 17 meV, and so the Huang–Rhys factor is 17. That makes the band 0.17 eV wide at half its height in the cold, and 0.29 eV at 300 K. The two states' parabolas cross 0.59 eV up, which is the classical barrier to capture without light. Any error in HSE06's gap passes into these energies. This capture is at the level (0/−1), 1.12 eV above the valence-band top and 0.49 eV below the conduction-band bottom. That isn't among the levels above, since the state at a charge of 0 misses being stable by 0.04 eV where it comes nearest. In that state, with one unpaired electron and 46% of the atoms' spin on two Zn, its 3 nearest Zn (at first 2.34 Å away) move about 0.05 Å inwards. One pair of parabolas doesn't describe so long a move, so the phonons' energy, the Huang–Rhys factor and the barrier can't be trusted. In our tests in GaN, this method's emission peaks were 0.15 to 0.9 eV too low.", "That near the valence-band top, and at so high a charge, (+2/+1) may not lie in the gap at all, given the error of the correction for the cell's size.", "At a charge of +3, where it isn't stable, the last carriers may be the band's own, which only so small a cell holds near the defect. The size correction reaches 1.8 eV, so the energy at a charge of −3 is less sure. The level (+2/+1) lies inside r²SCAN's own valence band, and would leave the gap if it moved with that edge to HSE06's. Each charge's spin was chosen at a k-point that splits degenerate levels, and in PBEsol unless another came close there, so a higher one may be the true one. At a charge of −1 and −2 it has in effect become Zn on P's site beside a vacancy of Zn. No barrier to that change was calculated, so a plain vacancy may persist, with other levels. Only the nearest neighbours are listed, so longer bonds may be left out."]}, "run_times": {"this_property": ["Our DFT code, r²SCAN single point (6 atoms, 72 k-points): 6 s on 4 vCPUs (Intel Xeon).", "Our DFT code, HSE06 single point with band energies (6 atoms, 144 k-points, bands at 4 k-points): 75 s on 16 vCPUs (Intel Xeon).", "Our DFT code, r²SCAN single point with band energies (6 atoms, 144 k-points, bands at 4 k-points): 6 s on 4 vCPUs (Intel Xeon).", "Our DFT code, r²SCAN DFPT Γ-point phonons, permittivity and Born charges with their ground state (6 atoms, 243 k-points, 576-point k-mesh for the density and further k-points of its own for the field's response): 56 s on 16 vCPUs (Intel Xeon).", "pydefect, finite-size charge corrections, 24 runs: 2 to 3 s each on 4 vCPUs, summing to 58 s.", "Its runs, timed or not, include those on the perfect crystal, and any on an element, but not those behind its hull of competing phases."]}}